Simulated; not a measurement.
{"formula": "Bi2Te3", "space_group": "Pnma", "property": "one free layer's structure and bands, and the energy to peel it off the crystal", "method": {"name": "r²SCAN+rVV10, with HSE06 for the gap that is marked so", "program": "dft", "known_error": "In our tests its exfoliation energies lay within the wide scatter of measurements for three crystals and 35% under the one measurement for a fourth, the gaps of 11 monolayers were on average a fifth narrower than tunnelling spectra give on a substrate (which itself narrows them), and the ionisation energies of three dichalcogenides were within 0.15 eV of the usual values on a substrate, so that with the narrow gaps their affinities came out 0.4 to 0.6 eV too large, while wide-gap BN's ionisation energy was 1.5 eV too small. Those tests were all without HSE06."}, "notes": ["Energies are for each Å² that the layer has in the crystal.", "X lies along the layer's a, and Y along its b.", "The layer's other figures leave out spin–orbit coupling.", "The shortest contact between the crystal's layers is Te–Te.", "The layer was relaxed with about 14 Å of vacuum between its images, keeping its symmetry, and wasn't tested for distortions or unstable vibrations. Its cell is converged to about 0.3% by its stress, with any steps made between relaxations in fixed cells.", "The space group and the ground state are the bulk crystal's, as are the sizes of the errors in the later notes, though their warnings about the method hold for the layer too.", "The remaining notes are on the crystal's structure and ground state.", "The ground state's band edges weren't searched for again with spin–orbit coupling, so its gap with that may be too wide. The ground state's two gaps alone don't show whether spin–orbit coupling has inverted the bands.", "Without spin–orbit coupling, the gap in r²SCAN+rVV10 of a compound of Pb, Bi or Po can be far wider than the real one, as it is in PbTe and Bi₂Te₃.", "With spin–orbit coupling a gap in r²SCAN+rVV10 is usually too narrow, unless the bands are inverted, so it needn't be nearer the real one than the gap without."], "caution": "Some of these results are doubtful; see the notes after them.", "structure": {"free_layer": {"layer_group_in_its_standard_setting": "p2_1/m11", "cell": {"a": 4.367, "b": 10.806, "gamma": 90.0}, "columns": ["element", "x", "y", "height_Å"], "atoms": [["Bi", 0.25, 0.0323, -1.959], ["Bi", 0.75, 0.3558, -0.814], ["Bi", 0.25, 0.6442, 0.814], ["Bi", 0.75, 0.9677, 1.959], ["Te", 0.75, 0.1764, -3.314], ["Te", 0.25, 0.518, -1.971], ["Te", 0.75, 0.8303, -0.539], ["Te", 0.25, 0.1697, 0.539], ["Te", 0.75, 0.482, 1.971], ["Te", 0.25, 0.8236, 3.314]], "relaxed_in": "r²SCAN+rVV10"}, "bulk_crystal": {"cell": {"a": 13.095, "b": 4.35, "c": 12.324}, "sites": [["Bi", "4c", 0.0192, 0.25, 0.1681], ["Bi", "4c", 0.3538, 0.25, 0.9572], ["Te", "4c", 0.0574, 0.25, 0.6391], ["Te", "4c", 0.2156, 0.25, 0.3006], ["Te", "4c", 0.3706, 0.25, 0.5469]], "relaxed_in": "r²SCAN+rVV10", "starting_structure": "a guess, made by putting other elements into another crystal's structure, and relaxing or resizing it with learned potentials"}}, "values": {"exfoliation_energy_meV_per_Å2": 16.5, "exfoliation_energy_meV_per_atom": 88, "exfoliation_energy_without_relaxing_the_layer_meV_per_Å2": 28.8, "layer_band_gap_eV": 1.33, "layer_gap_is_direct": null, "layer_least_direct_gap_eV": 1.43, "layer_least_direct_gap_at": "Y", "layer_band_gap_hse06_eV": 1.55, "layer_band_gap_with_spin_orbit_eV": 0.58, "layer_ionisation_energy_eV": 5.44, "layer_electron_affinity_eV": 4.11, "layer_magnetic_order": "none", "layer_thickness_between_outermost_nuclei_Å": 6.63, "layer_strain_when_freed_percent": {"least": -12.3, "greatest": 0.4}, "layer_spacing_in_the_crystal_Å": 6.55, "shortest_contact_between_layers_Å": 3.65}, "ground_state": {"method": "r²SCAN+rVV10", "program": "dft", "energy_above_hull_meV_per_atom": 48, "magnetic_order": "none"}, "notes_on_the_results": {"notes": ["The layer changes its shape when it's freed, with atoms moving by up to 0.8 Å.", "The layer's gap comes out indirect, with its valence top at a point 0.4 of the way from Γ to X and its conduction bottom at Y, but by under 0.1 eV, too little for the method to settle.", "In HSE06, by the DFT code, at the same positions and without spin–orbit coupling, the layer's gap is 1.55 eV, direct or nearly so. The crystal's gap in HSE06 is 0.93 eV.", "In the DFT code's r²SCAN+rVV10, the layer's gap is 0.58 eV with spin–orbit coupling and 1.33 eV without. The gaps alone don't show whether it has inverted the bands.", "The remaining notes are on the crystal's structure and ground state.", "The crystal lies 48 meV per atom above another structure of this formula, a measured one (COD 9012064) in space group R-3m."]}, "run_times": {"this_property": ["r²SCAN+rVV10 single point, 3 runs (20 atoms, 63 k-points): 8 to 28 s each on 16 vCPUs, summing to 54 s.", "r²SCAN+rVV10 single point, 3 runs (10 atoms, cell with vacuum): from 18 s (8 k-points) to 21 s (18 k-points) on 4 vCPUs (Intel Xeon), summing to 59 s.", "r²SCAN+rVV10 relaxation in a fixed cell, 10 runs (10 atoms, 21 k-points, cell with vacuum): from 8 s to 60 s (both of those: 6 steps) on 16 vCPUs, summing to 2.5 min.", "r²SCAN+rVV10 single point with band energies, 6 runs (10 atoms, cell with vacuum): from 8 s (12 k-points, bands at 26 k-points) to 37 s (18 k-points, bands at 43 k-points) on 16 vCPUs, summing to 95 s.", "r²SCAN+rVV10 single point with band energies, 2 runs (10 atoms, bands at 6 k-points, cell with vacuum): 30 s (12 k-points) and 32 s (18 k-points) on 4 vCPUs (Intel Xeon).", "HSE06 single point with band energies, 2 runs: 15 s (10 atoms, 8 k-points, bands at 2 k-points, cell with vacuum) and 2.0 min (20 atoms, 12 k-points, bands at 5 k-points) on 32 vCPUs.", "r²SCAN+rVV10+SOC single point with band energies, 2 runs (10 atoms, 8 k-points, cell with vacuum): 16 s (with a search for the band edges over many further k-points) and 21 s (bands at 15 k-points) on 16 vCPUs (AMD EPYC).", "Together these used 2.8 vCPU-hours."]}}